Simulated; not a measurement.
{"series": "Ge on Ga in α-Ga₂O₃", "what_changes": "the dopant's concentration, and with it the shape of its ordered array", "about": "These values are gathered from the members' own records, and the series may have further members that aren't given here. A pair of members is compared in the methods that have both. The methods disagree on it if two put it in opposite orders, each by more than any stated margin, and it's otherwise too close to tell if one is within that margin. Signs are counted likewise. A percentage is null where the mean size is within the margin. Agreement between methods doesn't show that they're right.", "quantities": [{"quantity": "free electrons for each dopant, with holes negative", "methods_and_checks": ["Plane-wave PAW calculations in VASP 6.6.1 (our patched build) of ordered supercells with the undoped lattice, on r²SCAN's structures (with rVV10 in a layered host), with no spin–orbit coupling. Our own script unfolds their bands onto the host's."], "members": [{"member": "1.56% of the Ga sites (6.5×10²⁰ cm⁻³)", "r²SCAN": 1.0, "TASK": 1.0, "LAK": 1.0}, {"member": "3.12% of the Ga sites (1.3×10²¹ cm⁻³)", "HSE06": 1.0, "r²SCAN": 1.0, "TASK": 1.0, "LAK": 1.0}, {"member": "6.25% of the Ga sites (2.6×10²¹ cm⁻³)", "HSE06": 1.0, "r²SCAN": 1.0, "TASK": 1.0, "LAK": 1.0}], "agreement": {"margin": 0.15, "all methods": {"on_each_member's_sign": {"agree": 3, "disagree": 0}, "on_each_pair's_order": {"agree": 0, "disagree": 0, "too_close_to_tell": 3}}, "TASK against r²SCAN": {"on_each_member's_sign": {"agree": 3, "disagree": 0}, "on_each_pair's_order": {"agree": 0, "disagree": 0, "too_close_to_tell": 3}, "mean_difference": 0.0, "mean_absolute_difference_as_percent_of_the_mean_size": 0.0, "mean_absolute_difference_in_changes_between_members_as_percent_of_their_mean_size": null}, "LAK against r²SCAN": {"on_each_member's_sign": {"agree": 3, "disagree": 0}, "on_each_pair's_order": {"agree": 0, "disagree": 0, "too_close_to_tell": 3}, "mean_difference": 0.0, "mean_absolute_difference_as_percent_of_the_mean_size": 0.0, "mean_absolute_difference_in_changes_between_members_as_percent_of_their_mean_size": null}, "HSE06 against r²SCAN": {"on_each_member's_sign": {"agree": 2, "disagree": 0}, "on_each_pair's_order": {"agree": 0, "disagree": 0, "too_close_to_tell": 1}, "mean_difference": 0.0, "mean_absolute_difference_as_percent_of_the_mean_size": 0.0, "mean_absolute_difference_in_changes_between_members_as_percent_of_their_mean_size": null}}}, {"quantity": "the change in the gap between the host's band edges, at the undoped lattice, in eV", "methods_and_checks": ["Plane-wave PAW calculations in VASP 6.6.1 (our patched build) of ordered supercells with the undoped lattice, on r²SCAN's structures (with rVV10 in a layered host), with no spin–orbit coupling. Our own script unfolds their bands onto the host's. None of these functionals has the carriers' dynamical screening, which narrows a real doped crystal's gap, and only the hybrid has part of their exchange. The gap's narrowing by carriers missed our check: for Si in β-Ga₂O₃ and Zn in GaAs, HSE06 gave only about 12% of that inferred from measurements, and the meta-GGAs about 5%. For 11 isovalent dopants in tetrahedral hosts and In₂O₃, HSE06's change of gap, with the lattice free, always had the measured sign, and a median error of 0.02 eV, or 18% (15 to 34% in the meta-GGAs). It missed our check on the differences between one host's dopants. The array's shape matters. For 147 dopants in two shapes of cell, scaled to one concentration, r²SCAN's change of gap differed by a median of 0.012 eV (28% of it), and for one in ten by over 0.04 eV, or more than its own size. The edges are the host's own, at 0.45 of the way from Γ to X and at Γ, and each is the mean of any states that the dopant splits, at one k-point of the cell. Its own states, a split-off one or another valley may lie further into the gap."], "members": [{"member": "1.56% of the Ga sites (6.5×10²⁰ cm⁻³)", "r²SCAN": -0.055, "TASK": -0.071, "LAK": -0.055}, {"member": "3.12% of the Ga sites (1.3×10²¹ cm⁻³)", "HSE06": -0.22, "r²SCAN": -0.101, "TASK": -0.131, "LAK": -0.099}, {"member": "6.25% of the Ga sites (2.6×10²¹ cm⁻³)", "HSE06": -0.407, "r²SCAN": -0.195, "TASK": -0.252, "LAK": -0.192}], "agreement": {"margin": 0.01, "all methods": {"on_each_member's_sign": {"agree": 3, "disagree": 0}, "on_each_pair's_order": {"agree": 3, "disagree": 0}}, "TASK against r²SCAN": {"on_each_member's_sign": {"agree": 3, "disagree": 0}, "on_each_pair's_order": {"agree": 3, "disagree": 0}, "mean_difference": -0.0343, "mean_absolute_difference_as_percent_of_the_mean_size": 29.3, "mean_absolute_difference_in_changes_between_members_as_percent_of_their_mean_size": 29.3}, "LAK against r²SCAN": {"on_each_member's_sign": {"agree": 3, "disagree": 0}, "on_each_pair's_order": {"agree": 3, "disagree": 0}, "mean_difference": 0.00167, "mean_absolute_difference_as_percent_of_the_mean_size": 1.4, "mean_absolute_difference_in_changes_between_members_as_percent_of_their_mean_size": 2.1}, "HSE06 against r²SCAN": {"on_each_member's_sign": {"agree": 2, "disagree": 0}, "on_each_pair's_order": {"agree": 1, "disagree": 0}, "mean_difference": -0.165, "mean_absolute_difference_as_percent_of_the_mean_size": 111.8, "mean_absolute_difference_in_changes_between_members_as_percent_of_their_mean_size": 98.9}}}, {"quantity": "the change in the gap once the lattice is free, in eV", "methods_and_checks": ["Plane-wave PAW calculations in VASP 6.6.1 (our patched build) of ordered supercells with the undoped lattice, on r²SCAN's structures (with rVV10 in a layered host), with no spin–orbit coupling. Our own script unfolds their bands onto the host's. None of these functionals has the carriers' dynamical screening, which narrows a real doped crystal's gap, and only the hybrid has part of their exchange. The gap's narrowing by carriers missed our check: for Si in β-Ga₂O₃ and Zn in GaAs, HSE06 gave only about 12% of that inferred from measurements, and the meta-GGAs about 5%. For 11 isovalent dopants in tetrahedral hosts and In₂O₃, HSE06's change of gap, with the lattice free, always had the measured sign, and a median error of 0.02 eV, or 18% (15 to 34% in the meta-GGAs). It missed our check on the differences between one host's dopants. The array's shape matters. For 147 dopants in two shapes of cell, scaled to one concentration, r²SCAN's change of gap differed by a median of 0.012 eV (28% of it), and for one in ten by over 0.04 eV, or more than its own size. The edges are the host's own, at 0.45 of the way from Γ to X and at Γ, and each is the mean of any states that the dopant splits, at one k-point of the cell. Its own states, a split-off one or another valley may lie further into the gap. To that is added the undoped host's change of gap, in r²SCAN, under the strain that would free the doped cell."], "members": [{"member": "1.56% of the Ga sites (6.5×10²⁰ cm⁻³)", "r²SCAN": -0.094, "TASK": -0.11, "LAK": -0.093}, {"member": "3.12% of the Ga sites (1.3×10²¹ cm⁻³)", "HSE06": -0.296, "r²SCAN": -0.177, "TASK": -0.207, "LAK": -0.175}, {"member": "6.25% of the Ga sites (2.6×10²¹ cm⁻³)", "HSE06": -0.552, "r²SCAN": -0.339, "TASK": -0.396, "LAK": -0.337}], "agreement": {"margin": 0.01, "all methods": {"on_each_member's_sign": {"agree": 3, "disagree": 0}, "on_each_pair's_order": {"agree": 3, "disagree": 0}}, "TASK against r²SCAN": {"on_each_member's_sign": {"agree": 3, "disagree": 0}, "on_each_pair's_order": {"agree": 3, "disagree": 0}, "mean_difference": -0.0343, "mean_absolute_difference_as_percent_of_the_mean_size": 16.9, "mean_absolute_difference_in_changes_between_members_as_percent_of_their_mean_size": 16.7}, "LAK against r²SCAN": {"on_each_member's_sign": {"agree": 3, "disagree": 0}, "on_each_pair's_order": {"agree": 3, "disagree": 0}, "mean_difference": 0.00167, "mean_absolute_difference_as_percent_of_the_mean_size": 0.8, "mean_absolute_difference_in_changes_between_members_as_percent_of_their_mean_size": 0.4}, "HSE06 against r²SCAN": {"on_each_member's_sign": {"agree": 2, "disagree": 0}, "on_each_pair's_order": {"agree": 1, "disagree": 0}, "mean_difference": -0.166, "mean_absolute_difference_as_percent_of_the_mean_size": 64.3, "mean_absolute_difference_in_changes_between_members_as_percent_of_their_mean_size": 58.0}}}, {"quantity": "the Fermi level's depth into the conduction band, in eV", "methods_and_checks": ["Plane-wave PAW calculations in VASP 6.6.1 (our patched build) of ordered supercells with the undoped lattice, on r²SCAN's structures (with rVV10 in a layered host), with no spin–orbit coupling. Our own script unfolds their bands onto the host's. The rise of the absorption edge, or of the Fermi level over the valence edge, missed our check: for 10 donors in oxides and GaN, HSE06's was always above the measured one, by a median of 0.24 eV, or 82%, and the meta-GGAs' by 0.23 to 0.29 eV. It had the right order in 39 of the 41 pairs of one lab's samples that differ by over 0.05 eV. Between two shapes of cell, for 120 donors and acceptors in r²SCAN, the dopant's effect on the Fermi level differed by a median of 0.006 eV (2% of its depth), and for one in ten by over 0.04 eV (9%). Its effect on the mass differed by under 4% of the mass for nine in ten."], "members": [{"member": "1.56% of the Ga sites (6.5×10²⁰ cm⁻³)", "r²SCAN": 0.879, "TASK": 0.815, "LAK": 0.86}, {"member": "3.12% of the Ga sites (1.3×10²¹ cm⁻³)", "HSE06": 1.321, "r²SCAN": 1.271, "TASK": 1.19, "LAK": 1.25}, {"member": "6.25% of the Ga sites (2.6×10²¹ cm⁻³)", "HSE06": 1.854, "r²SCAN": 1.743, "TASK": 1.637, "LAK": 1.73}], "agreement": {"margin": 0.03, "all methods": {"on_each_member's_sign": {"agree": 3, "disagree": 0}, "on_each_pair's_order": {"agree": 3, "disagree": 0}}, "TASK against r²SCAN": {"on_each_member's_sign": {"agree": 3, "disagree": 0}, "on_each_pair's_order": {"agree": 3, "disagree": 0}, "mean_difference": -0.0837, "mean_absolute_difference_as_percent_of_the_mean_size": 6.4, "mean_absolute_difference_in_changes_between_members_as_percent_of_their_mean_size": 4.9}, "LAK against r²SCAN": {"on_each_member's_sign": {"agree": 3, "disagree": 0}, "on_each_pair's_order": {"agree": 3, "disagree": 0}, "mean_difference": -0.0177, "mean_absolute_difference_as_percent_of_the_mean_size": 1.4, "mean_absolute_difference_in_changes_between_members_as_percent_of_their_mean_size": 0.9}, "HSE06 against r²SCAN": {"on_each_member's_sign": {"agree": 2, "disagree": 0}, "on_each_pair's_order": {"agree": 1, "disagree": 0}, "mean_difference": 0.0805, "mean_absolute_difference_as_percent_of_the_mean_size": 5.3, "mean_absolute_difference_in_changes_between_members_as_percent_of_their_mean_size": 12.9}}}, {"quantity": "the electrons' optical mass, in free electron masses", "methods_and_checks": ["Plane-wave PAW calculations in VASP 6.6.1 (our patched build) of ordered supercells with the undoped lattice, on r²SCAN's structures (with rVV10 in a layered host), with no spin–orbit coupling. Our own script unfolds their bands onto the host's. The masses missed our check against measured plasma energies: for 10 pairs of host and dopant, HSE06's median error was 32%, and the meta-GGAs' 19 to 34%. In HSE06, Mo in In₂O₃ got no mass, and counts as a miss. P in Ge was within 1%, Sn in In₂O₃ about 10% too light, C in GaAs 45% too heavy, and Nb in SrTiO₃ 65% too light. Two labs' masses for Al in ZnO themselves differ by a factor of 1.8. Between two shapes of cell, for 120 donors and acceptors in r²SCAN, the dopant's effect on the Fermi level differed by a median of 0.006 eV (2% of its depth), and for one in ten by over 0.04 eV (9%). Its effect on the mass differed by under 4% of the mass for nine in ten."], "members": [{"member": "1.56% of the Ga sites (6.5×10²⁰ cm⁻³)", "r²SCAN": 0.374, "TASK": 0.39, "LAK": 0.377}, {"member": "3.12% of the Ga sites (1.3×10²¹ cm⁻³)", "HSE06": 0.412, "r²SCAN": 0.439, "TASK": 0.449, "LAK": 0.438}, {"member": "6.25% of the Ga sites (2.6×10²¹ cm⁻³)", "HSE06": 0.49, "r²SCAN": 0.541, "TASK": 0.541, "LAK": 0.535}], "agreement": {"margin": 0.04, "all methods": {"on_each_member's_sign": {"agree": 3, "disagree": 0}, "on_each_pair's_order": {"agree": 3, "disagree": 0}}, "TASK against r²SCAN": {"on_each_member's_sign": {"agree": 3, "disagree": 0}, "on_each_pair's_order": {"agree": 3, "disagree": 0}, "mean_difference": 0.00867, "mean_absolute_difference_as_percent_of_the_mean_size": 1.9, "mean_absolute_difference_in_changes_between_members_as_percent_of_their_mean_size": 9.6}, "LAK against r²SCAN": {"on_each_member's_sign": {"agree": 3, "disagree": 0}, "on_each_pair's_order": {"agree": 3, "disagree": 0}, "mean_difference": -0.00133, "mean_absolute_difference_as_percent_of_the_mean_size": 0.7, "mean_absolute_difference_in_changes_between_members_as_percent_of_their_mean_size": 5.4}, "HSE06 against r²SCAN": {"on_each_member's_sign": {"agree": 2, "disagree": 0}, "on_each_pair's_order": {"agree": 1, "disagree": 0}, "mean_difference": -0.039, "mean_absolute_difference_as_percent_of_the_mean_size": 8.0, "mean_absolute_difference_in_changes_between_members_as_percent_of_their_mean_size": 23.5}}}, {"quantity": "the electrons' optical mass over that of the undoped host's rigid bands with as many, less one, in %", "methods_and_checks": ["Plane-wave PAW calculations in VASP 6.6.1 (our patched build) of ordered supercells with the undoped lattice, on r²SCAN's structures (with rVV10 in a layered host), with no spin–orbit coupling. Our own script unfolds their bands onto the host's. Between two shapes of cell, for 120 donors and acceptors in r²SCAN, the dopant's effect on the Fermi level differed by a median of 0.006 eV (2% of its depth), and for one in ten by over 0.04 eV (9%). Its effect on the mass differed by under 4% of the mass for nine in ten."], "members": [{"member": "1.56% of the Ga sites (6.5×10²⁰ cm⁻³)", "r²SCAN": 0.0, "TASK": 1.0, "LAK": 0.0}, {"member": "3.12% of the Ga sites (1.3×10²¹ cm⁻³)", "HSE06": -2.0, "r²SCAN": 0.0, "TASK": 1.0, "LAK": 0.0}, {"member": "6.25% of the Ga sites (2.6×10²¹ cm⁻³)", "HSE06": -4.0, "r²SCAN": 1.0, "TASK": 0.0, "LAK": 0.0}], "agreement": {"margin": 8.0, "all methods": {"on_each_member's_sign": {"agree": 0, "disagree": 0, "too_close_to_tell": 3}, "on_each_pair's_order": {"agree": 0, "disagree": 0, "too_close_to_tell": 3}}, "TASK against r²SCAN": {"on_each_member's_sign": {"agree": 0, "disagree": 0, "too_close_to_tell": 3}, "on_each_pair's_order": {"agree": 0, "disagree": 0, "too_close_to_tell": 3}, "mean_difference": 0.333, "mean_absolute_difference_as_percent_of_the_mean_size": null, "mean_absolute_difference_in_changes_between_members_as_percent_of_their_mean_size": null}, "LAK against r²SCAN": {"on_each_member's_sign": {"agree": 0, "disagree": 0, "too_close_to_tell": 3}, "on_each_pair's_order": {"agree": 0, "disagree": 0, "too_close_to_tell": 3}, "mean_difference": -0.333, "mean_absolute_difference_as_percent_of_the_mean_size": null, "mean_absolute_difference_in_changes_between_members_as_percent_of_their_mean_size": null}, "HSE06 against r²SCAN": {"on_each_member's_sign": {"agree": 0, "disagree": 0, "too_close_to_tell": 2}, "on_each_pair's_order": {"agree": 0, "disagree": 0, "too_close_to_tell": 1}, "mean_difference": -3.5, "mean_absolute_difference_as_percent_of_the_mean_size": null, "mean_absolute_difference_in_changes_between_members_as_percent_of_their_mean_size": null}}}, {"quantity": "the lattice's mean linear strain over the dopants' density, in Å³", "methods_and_checks": ["r²SCAN in VASP 6.6.1 (our patched build): the stress of an ordered supercell, relaxed at the undoped lattice, over the host's stiffness. Against measured lattices, for 17 dopants in Si, Ge, diamond, GaAs, GaSb and two oxides, the median error in the strain over the dopants' density was 0.25 Å³, or 9%, with every sign right, which passed our check. In those oxides, Nb's in SrTiO₃ was 1% too large, and Sn's in In₂O₃ 37% too small. It has no layered host."], "members": [{"member": "1.56% of the Ga sites (6.5×10²⁰ cm⁻³)", "r²SCAN": 1.77}, {"member": "3.12% of the Ga sites (1.3×10²¹ cm⁻³)", "r²SCAN": 1.72}, {"member": "6.25% of the Ga sites (2.6×10²¹ cm⁻³)", "r²SCAN": 1.65}]}]}